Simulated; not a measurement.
{"formula": "Ru2Ge", "space_group": "Pnma", "property": "Mössbauer parameters", "of": {"nucleus": "99Ru"}, "method": {"name": "r²SCAN", "program": "dft", "known_error": "In our tests its isomer shifts missed 11 measured ones by 0.06 mm/s on average, of a range of 1.9."}, "notes": ["The parameters are for atoms at rest. Velocities are for the γ ray of 89.4 keV. The coupling is eQVzz, for the excited level's tabulated quadrupole moment Q of +231 mb (Stone, IAEA, INDC(NDS)-0833, 2021). A site's number counts its element's sites in the structure's order.", "The isomer shift is against Ru metal, from the density at the nucleus by a straight line that is fitted to the measured shifts of 11 sites. Four of those are complex ions, which we calculated in salts of our own choice. We haven't compared this nucleus's calculated couplings with measured ones."], "structure": {"cell": {"a": 5.351, "b": 4.102, "c": 7.515}, "sites": [["Ru", "4c", 0.0133, 0.25, 0.2159], ["Ru", "4c", 0.1658, 0.25, 0.5645], ["Ge", "4c", 0.198, 0.25, 0.9021]], "relaxed_in": "r²SCAN", "starting_structure": "a calculated one from the Alexandria database"}, "values": {"sites": {"Ru1": {"isomer_shift_mm_per_s": -0.46, "quadrupole_coupling_mm_per_s": -0.32, "Vzz_1e21_V_per_m2": -4.1, "asymmetry": 0.65, "Vzz_axis": "along b"}, "Ru2": {"isomer_shift_mm_per_s": -0.45, "quadrupole_coupling_mm_per_s": -0.36, "Vzz_1e21_V_per_m2": -4.58, "asymmetry": 0.45, "Vzz_axis": "along b"}}, "mean_isomer_shift_mm_per_s": -0.45}, "ground_state": {"method": "r²SCAN", "program": "dft", "energy_above_hull_meV_per_atom": 98, "magnetic_order": "none"}, "notes_on_the_results": {"notes": ["By Löwdin's projections, Ru1's d orbitals hold 7.33 electrons, and dxy + dx²−y² − (dxz + dyz)/2 − dz² is −0.16, with z along the axis of Vzz; Ru2's d orbitals hold 7.41 electrons, and dxy + dx²−y² − (dxz + dyz)/2 − dz² is −0.09, with z along the axis of Vzz. These counts move charge from anions to cations, so they compare only between sites with like neighbours, and to about 0.03 electron. A positive imbalance makes Vzz more positive, but uneven p orbitals, which aren't counted, often outweigh it."]}, "run_times": {"this_property": ["r²SCAN single point with electric field gradients (12 atoms, 1,056 k-points): 17 s on 16 vCPUs (AMD EPYC).", "r²SCAN single point with electric field gradients (12 atoms, 540 k-points): 15 s on 4 vCPUs (AMD EPYC).", "r²SCAN single point (12 atoms, 540 k-points): 25 s on 4 vCPUs (AMD EPYC).", "Together these used 7.2 vCPU-minutes."]}}